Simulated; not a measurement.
{"formula": "MgGeN2", "space_group": "Pna2_1", "property": "point defect", "of": {"defect": "Ge on Mg's site"}, "method": {"name": "HSE06 supercell at one k-point, with the atoms held where r²SCAN left them after a search in PBEsol, and corrected for its size", "program": "VASP 6.6.1, with our DFT code for the band gap and the permittivities, and pydefect 0.10.1 for the correction", "known_error": "This sort of defect wasn't checked systematically, but donors' levels deeper than 0.1 eV were 0.3 eV from measured ones on average, and anion vacancies' 0.5 eV."}, "notes": ["Charges from +2 to 0 were calculated, in a supercell of 64 atoms whose images lie 10.0 Å apart. There, at one mean-value k-point, away from Γ, VASP relaxed nine defect structures with PBEsol, and then, with r²SCAN, the best at each charge that the defect held. A relaxation stops, often at its first step in the second functional, once it is predicted to gain under 4 meV more in the first or 8 meV in the second, and that gain is counted. One that runs out of steps may have up to 50 meV left. The size correction (after Kumagai and Oba) uses a static permittivity of 8.0 to 9.4 by axis.", "Only the nearest neighbours are listed, so longer bonds may be left out.", "The remaining notes are on the crystal's structure and ground state.", "The gap in r²SCAN is typically 20 to 30% too narrow, by our tests."], "caution": "Some of these results are doubtful; see the notes after them.", "structure": {"cell": {"a": 5.497, "b": 6.606, "c": 5.171}, "sites": [["Mg", "4a", 0.0849, 0.1234, 0], ["Ge", "4a", 0.0736, 0.6258, 0.0078], ["N", "4a", 0.0598, 0.6066, 0.3673], ["N", "4a", 0.1006, 0.1439, 0.406]], "relaxed_in": "r²SCAN", "starting_structure": "a calculated one from the Materials Project"}, "values": {"host_band_gap_eV": 4.14, "stable_charges": [2, 0], "further_charges_may_be_stable": true, "transition_levels": [{"charges": "+2/0", "above_valence_band_eV": 3.18, "below_conduction_band_eV": 0.97}]}, "ground_state": {"method": "r²SCAN", "program": "our DFT code", "energy_above_hull_meV_per_atom": 0, "magnetic_order": "none"}, "notes_on_the_results": {"notes": ["VASP then ran HSE06 on three of the defect's structures and on the perfect cell, with the atoms held. Those are the states that were stable in r²SCAN or might become so, and the hybrid hasn't tested any other charge. The valence-band top is the perfect cell's highest level, moved by r²SCAN's step from its k-point to the true top, and the gap of 4.1 eV is HSE06's by our DFT code.", "As the Fermi level rises through the gap, the defect's charge goes from +2 to 0. (+2/0) lies 3.18 eV above the valence-band top and 0.97 eV below the conduction-band bottom. It takes more than one electron at once (negative U), and there the charge +1 lies 0.16 eV higher. No negative state was found to be stable in the gap.", "Counting from the valence-band top, the study from r²SCAN's energies, in the same gap, has (+2/0) at 3.16 eV.", "At a charge of +2, it has 4 N at 1.91 to 1.94 Å, where Mg had 4 N at 2.07 to 2.11 Å. At a charge of 0, it has 3 N at 2.04 to 2.11 Å, where Mg had 4 N at 2.07 to 2.11 Å, and one N atom has moved 0.7 Å away from the defect's site.", "No run was made at a negative charge, since the search stops where PBEsol shows no level of the defect's own for more electrons, so such a state isn't ruled out.", "HSE06 often makes so wide a gap too narrow, by a few tenths of an eV or, in the widest, by over 2 eV, so levels may lie further from one edge or both than is given, and one just inside the true gap may be missed.", "The remaining notes are on the crystal's structure and ground state.", "An estimate puts this formula's other structure higher. It rests on a stored DFT result in our DFT code's r²SCAN+rVV10, shifted by a fit to the scale of our DFT code's r²SCAN. Only the shift depends on a structure that a learned potential relaxed."]}, "run_times": {"this_property": ["Our DFT code, r²SCAN single point (16 atoms, 54 k-points): 16 s on 4 vCPUs (AMD EPYC).", "Our DFT code, HSE06 single point with band energies (16 atoms, 36 k-points, bands at 1 k-point): 32 s on 16 vCPUs (Intel Xeon).", "Our DFT code, r²SCAN single point with band energies (16 atoms, 108 k-points, bands at 4 k-points): 24 s on 4 vCPUs (AMD EPYC).", "Our DFT code, r²SCAN DFPT Γ-point phonons, permittivity and Born charges with their ground state (16 atoms, 54 k-points, 54-point k-mesh for the density and further k-points of its own for the field's response): 37 s on 16 vCPUs (AMD EPYC).", "pydefect, finite-size charge corrections, 8 runs: 2 to 3 s each on 4 vCPUs, summing to 17 s.", "Its runs, timed or not, include those on the perfect crystal, and the semilocal search for the defect's structures."]}}